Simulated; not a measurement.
{"formula": "Sr3Ga3TaSi2O14", "space_group": "P321", "property": "lattice thermal conductivity", "of": {"temperature_K": 600}, "method": {"name": "the phonons' Boltzmann equation with three-phonon, four-phonon and isotope scattering, and wave-like tunnelling between branches, on forces from r²SCAN", "program": "The DFT code, phono3py 4.13 and FourPhonon 1.3, with our own scripts for the force constants", "known_error": "In our test of r²SCAN near 300 K on 7 crystals with such strongly damped phonons, it was typically a factor of 1.4 from the measured value, and mostly too low."}, "notes": ["The conductivity is a mean over directions, for the perfect lattice as it is at 0 K, whether or not that survives to this temperature.", "The force constants were fitted to the forces in 62 randomly displaced supercells, with Born charges found by perturbation theory with r²SCAN.", "The strongest bonds set the cubic forces' share, which says little of a loosely held atom.", "The carriers' medians are weighted by the heat that each mode carries, and that of the free path needn't be the product of the other two. These medians follow whichever modes still carry the heat, so more scattering can raise them.", "Branches are counted from the lowest at each wavevector.", "The phonons' mesh has 225 wavevectors, and a listed mode's share of the heat is that of all its equivalent wavevectors together. The modes nearest Γ also stand for the longer waves that the mesh misses, so their shares, and those of the lowest frequencies, depend on the mesh. The four-phonon rates are sampled at random, so the lifetime and share of a mode that is scattered mostly that way can be far off.", "Tunnelling between branches is in the conductivity, and is left out of the shares of the heat and of the medians.", "The grains' walls are taken to scatter every phonon. The values by axis within one grain have the bulk crystal's tunnelling.", "An element's sites are numbered in the order in which the structure lists them.", "Wavevectors q are in the reciprocal axes of the conventional cell.", "The values leave out spin–orbit coupling.", "The remaining notes are on the crystal's structure and ground state.", "In a wide-gap oxide of Ti, V, Nb, Ta, Mo or W, the gap in r²SCAN is typically 0 to 15% below the measured edge of absorption, by our tests."], "caution": "Some of these results are doubtful; see the notes after them.", "structure": {"cell": {"a": 8.306, "c": 5.079}, "sites": [["Sr", "3e", 0.4282, 0, 0], ["Ga", "3f", 0.7457, 0, 0.5], ["Ta", "1a", 0, 0, 0], ["Si", "2d", "1/3", "2/3", 0.5357], ["O", "2d", "1/3", "2/3", 0.2214], ["O", "6g", 0.0949, 0.2218, 0.2311], ["O", "6g", 0.167, 0.6927, 0.6692]], "relaxed_in": "r²SCAN", "starting_structure": "a measured one from the Crystallography Open Database"}, "values": {"conductivity_W_per_m_K": 1.2, "conductivity_by_axis_W_per_m_K": {"a": 1.1, "b": 1.1, "c": 1.5}, "isotopically_pure_conductivity_W_per_m_K": 1.2, "conductivity_in_100_nm_grains_W_per_m_K": 1.2, "conductivity_by_axis_within_one_100_nm_grain_W_per_m_K": {"a": 1.1, "b": 1.1, "c": 1.4}, "frequency_below_which_heat_is_carried_in_100_nm_grains_cm-1": {"50%": 55, "90%": 315}, "percent_of_heat_by_the_lowest_three_branches_in_100_nm_grains": 65, "lattice_thermal_diffusivity_mm2_per_s": 0.43, "isochoric_heat_capacity_MJ_per_m3_K": 2.84, "heat_carriers": {"median_free_path_nm": 5.2, "median_speed_km_per_s": 2.4, "median_lifetime_ps": 2.1, "percent_of_heat_capacity_that_carries_half_the_heat": 0.77}, "frequency_below_which_heat_is_carried_cm-1": {"50%": 53, "90%": 294}, "percent_of_heat_by_frequency_cm-1": {"0 to 100": 72, "100 to 200": 11, "200 to 300": 7, "300 to 400": 1, "400 to 500": 1, "500 to 600": 2, "over 600": 5}, "percent_of_heat_by_branch": {"1": 28, "2": 29, "3": 11, "4": 1, "5": 2, "6": 1, "7 to 69": 28}, "modes_that_carry_the_most_heat": [{"branch": 1, "at": "q = (1/5, 0, 0)", "equivalent_wavevectors": 6, "frequency_cm-1": 27, "speed_km_per_s": 2.7, "lifetime_ps": 7.2, "percent_of_heat": 6.5}, {"branch": 2, "at": "q = (1/5, 0, 0)", "equivalent_wavevectors": 6, "frequency_cm-1": 29, "speed_km_per_s": 2.9, "lifetime_ps": 4.6, "percent_of_heat": 4.9}, {"branch": 3, "at": "q = (0, 0, 1/9)", "equivalent_wavevectors": 2, "frequency_cm-1": 45, "speed_km_per_s": 5.9, "lifetime_ps": 4.0, "percent_of_heat": 4.5}, {"branch": 2, "at": "q = (0, 1/5, 1/9)", "equivalent_wavevectors": 6, "frequency_cm-1": 36, "speed_km_per_s": 2.9, "lifetime_ps": 4.4, "percent_of_heat": 3.7}, {"branch": 2, "at": "q = (1/5, 0, 1/9)", "equivalent_wavevectors": 6, "frequency_cm-1": 35, "speed_km_per_s": 2.8, "lifetime_ps": 4.6, "percent_of_heat": 3.4}, {"branch": 1, "at": "q = (1/5, 0, 1/9)", "equivalent_wavevectors": 6, "frequency_cm-1": 33, "speed_km_per_s": 2.5, "lifetime_ps": 5.4, "percent_of_heat": 3.4}, {"branch": 1, "at": "q = (0, 1/5, 1/9)", "equivalent_wavevectors": 6, "frequency_cm-1": 35, "speed_km_per_s": 2.7, "lifetime_ps": 4.5, "percent_of_heat": 3.1}, {"branch": 1, "at": "q = (0, 0, 1/9)", "equivalent_wavevectors": 2, "frequency_cm-1": 23, "speed_km_per_s": 3.1, "lifetime_ps": 9.8, "percent_of_heat": 3.0}], "heat_capacity_weighted_anharmonic_linewidth_percent_of_frequency": 6.2, "cubic_forces_at_classical_thermal_displacements_percent_of_harmonic": 21, "four_phonon_percent_of_heat_carrying_phonons_scattering": 23, "tunnelling_percent_of_conductivity": 52}, "ground_state": {"method": "r²SCAN", "program": "dft", "energy_above_hull_meV_per_atom": 0, "magnetic_order": "none"}, "notes_on_the_results": {"notes": ["The conductivity would be 16% higher without four-phonon scattering, and unchanged in the relaxation-time approximation.", "Our own correction for the longest sound waves, which phono3py's mesh samples poorly, gives 8% of the conductivity.", "Tunnelling isn't calculated again for the mean values without four-phonon scattering, with one isotope of each element and in grains, but is held at 0.64 W/(m K).", "By the fitted force constants, the lowest optical mode at Γ is 64 cm⁻¹, with 71% of its kinetic energy on O (68% on O3) and 20% on Sr; and the lowest mode of the waves that double the cell, at M, is 55 cm⁻¹, moving the atoms mostly along c, with 38% of its kinetic energy on Ta, 29% on O (22% on O2), 20% on Ga and 12% on Sr.", "At 600 K its phonons are strongly damped. Heat then also shifts their frequencies, which is left out, and can change the value by a third or more.", "A separate calculation of its harmonic spectrum, by frozen waves, found no imaginary mode at its own wavevectors."]}, "run_times": {"this_property": ["Drawing of randomly displaced supercells: 3 s on 4 vCPUs (AMD EPYC).", "r²SCAN single point, 62 runs: from 15 s (69 atoms, 4 k-points) to 2.2 min (115 atoms, 6 k-points) on 4 vCPUs, summing to 45 min.", "r²SCAN single point, 2 runs (115 atoms, 2×2×2 k-mesh): 3 s each on one H100 GPU.", "r²SCAN single point, 2 runs (115 atoms): 10 s (2 k-points) and 14 s (4 k-points) on 16 vCPUs (AMD EPYC).", "r²SCAN DFPT permittivity and Born charges with their ground state (23 atoms, 36 k-points, further k-points of its own for the field's response): 1.8 min on 4 vCPUs (Intel Xeon Platinum 8259CL).", "phono3py and FourPhonon, phonon Boltzmann transport with three-phonon scattering and randomly sampled four-phonon processes, after a fit of force constants to given forces (23 atoms, 225 three-phonon q-points): 2.9 min on 16 vCPUs (Intel Xeon).", "Together these used 4.0 vCPU-hours and 7 s of an H100."]}}